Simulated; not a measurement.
{"what": "The passage of one Sc atom through graphene with a six-atom hole (one ring) whose 6 rim atoms each carry one H.", "series": ["Metals through graphene with a six-atom hole (one ring) whose 6 rim atoms each carry one H (the metal changes)", "Sc through openings in graphene (the opening changes)", "Sc through sheets with a six-atom hole (one ring) whose 6 rim atoms each carry one H (the sheet changes)"], "method": "Plane-wave PAW DFT in our DFT code, with a smooth cutoff about 510 eV, Gaussian smearing of 0.05 eV, a dipole correction and a search for lower electronic states at each minimum and top. Structures, and every value that names no other method, are from r²SCAN+rVV10 on a shifted 2×2 k-mesh, at its own lattice constant. The values of HSE06+rVV10, rev-vdW-DF2, RPBE are single points at those structures, and not their own minima or saddles. HSE06's rVV10 has our DFT code's own fitted damping. RPBE has no dispersion. Each value under energies includes the change that r²SCAN+rVV10 gave on a shifted 4×4 k-mesh. The periodic cell is neutral, with one guest, and the sheet free-standing, with no substrate, metal film or field. Energies are static, with no zero-point or thermal terms, and with collinear spin and no spin–orbit coupling.", "search": "The learned potential PET-MAD-S 1.6 proposed the structures: it dropped the atom on up to ten spots of each face (or of one, where they're alike) and put it at 16 random places in the sheet, all within 3.4 Å of the defect's middle, and relaxed 1 way through, of which 1 had its minima relaxed in DFT. The minima and tops given here were then relaxed in r²SCAN+rVV10, with every atom free and the cell fixed, the tops by a climbing elastic band. The atom was also dropped into the widest channel in r²SCAN+rVV10 itself. The path is the lowest over all those hops, which may be joined through copies by symmetry. Hops that looked far lower than the highest weren't climbed. No path was tried on which the atom stays behind in place of one of the sheet's, so a lower route may exist.", "lab_check": "The barriers are unchecked, as we found no measured one for a metal's passage through a known opening. Against related measurements, mostly on supported sheets or bulk crystals, r²SCAN+rVV10 missed two of our marks. Taking a top under the free atom's energy plus 0.3 eV as passable, it gave 4 of 5 reported outcomes (3 of them inferred with DFT's help), but not the only one that was blocked, Au at bilayer silica. For K on graphene it gave a binding 46% (0.46 eV) stronger, and a height just over 7% lower, than those on graphite, against marks of 25% and 7%. It met our marks on 6 bond lengths in graphene's holes (1.2% off on average; 4 are EXAFS fits of N-doped carbon powders) and on adatoms' sites and magnetism (5 of 6 right, but not Co's site).", "known_errors": "The search can miss a lower path or minimum. A second one, with other random starts and twice the effort, moved 5 of 58 random cases' barriers by over 0.1 eV: one down by 0.4 eV (53%), and four up by 8 to 14%. Another learned potential led DFT to a barrier over 0.1 eV lower in 2 of 27 (by 4 to 5%), and to such a deeper minimum in 1 of 28 (by 7% of its binding). Cells about twice as large moved 10 barriers by 0.05 eV on average (1.5% of their mean, but 45% of the smallest), and their binding energies by up to 7%, though the cases that depend most on the k-mesh weren't among them. In 4 cases VASP, on the same structures, differed by up to 0.02 eV in the barrier (at most 8%) and up to 0.13 eV in the binding energy (29% of that one).", "definitions": "A minimum counts if the guest has pulled none of the sheet's atoms from its place and lies within 4.2 Å of the defect's axis, or else only where no other was found. A landing is the lowest such one that an atom dropped from that side relaxed into, which can lie within the sheet, or at which the proposed paths stopped at over 0.5 Å from the middle on that side, if the way from there has the same top. A barrier is the path's top over that landing, so it leaves out the energy to get away again afterwards. The binding energy is the free atom's and the empty sheet's, less that of the deepest minimum that counts, which needn't lie on the path. A height is over the sheet's middle plane, as that lies about the atom. The solid metal is hcp Sc.", "empty_sheet": {"cell": "C66H6", "unstrained_lattice_constant_A": 2.455, "faces_are_alike": true, "widest_straight_channel_radius_to_the_nuclei_A": 1.82, "buckling_A": 0.02, "cell_moment_muB": {"r²SCAN+rVV10": 0.0, "HSE06+rVV10": 0.0, "rev-vdW-DF2": 0.0, "RPBE": 0.0}, "work_function_of_the_upper_face_eV": 4.26, "about": "This is the lowest form that was found from starts near the plain cut. One whose atoms have hopped to other sites could be lower.", "largest_move_as_the_opening_relaxed_A": 0.13}, "free_atom_moment_muB": {"r²SCAN+rVV10": 1.0, "HSE06+rVV10": 1.0, "rev-vdW-DF2": 1.0, "RPBE": 1.0}, "energies": {"barrier_from_above_eV": {"r²SCAN+rVV10": 0.99, "HSE06+rVV10": 1.24, "rev-vdW-DF2": 1.0, "RPBE": 1.01}, "binding_energy_eV": {"r²SCAN+rVV10": 1.9, "HSE06+rVV10": 1.61, "rev-vdW-DF2": 1.9, "RPBE": 1.31}, "top_over_the_free_atom_eV": {"r²SCAN+rVV10": -0.9, "HSE06+rVV10": -0.38, "rev-vdW-DF2": -0.9, "RPBE": -0.3}, "deepest_minimum_over_the_solid_metal_eV": {"r²SCAN+rVV10": 2.3}, "top_over_the_solid_metal_eV": {"r²SCAN+rVV10": 3.29}, "deepest_minimum_over_an_adatom_on_the_perfect_sheet_eV": {"r²SCAN+rVV10": -0.34, "HSE06+rVV10": -0.41, "rev-vdW-DF2": -0.35, "RPBE": -0.45}, "top_over_an_adatom_on_the_perfect_sheet_eV": {"r²SCAN+rVV10": 0.65, "HSE06+rVV10": 0.82, "rev-vdW-DF2": 0.65, "RPBE": 0.55}}, "agreement": {"barrier_from_above": "The 4 functionals span 0.25 eV (25% of r²SCAN+rVV10's value), and agree on the sign.", "binding_energy": "The 4 functionals span 0.59 eV (31% of r²SCAN+rVV10's value), and agree on the sign.", "top_over_the_free_atom": "The 4 functionals span 0.60 eV (67% of r²SCAN+rVV10's value), and agree on the sign."}, "rates": {"about": "log₁₀ of the passages a second of an atom at the upper landing, by Arrhenius's law with an assumed, and not calculated, attempt frequency of 10¹³ per second. It leaves out getting away on the far side, and the atom's leaving by easier ways.", "at_100_C": {"r²SCAN+rVV10": -0.4, "HSE06+rVV10": -3.7, "rev-vdW-DF2": -0.5, "RPBE": -0.6, "spread_in_decades": 3.4}, "at_400_C": {"r²SCAN+rVV10": 5.6, "HSE06+rVV10": 3.7, "rev-vdW-DF2": 5.5, "RPBE": 5.4, "spread_in_decades": 1.9}}, "landing_from_above": {"height_A": 1.77, "nearest_neighbours_A": {"C": [2.28, 2.29, 2.37, 2.37]}, "guest_hirshfeld_moment_muB": 0.96, "guest_bader_charge_e": 1.07, "largest_move_of_a_sheet_atom_A": 0.74, "cell_moment_muB": {"r²SCAN+rVV10": 1.0, "HSE06+rVV10": 1.0, "rev-vdW-DF2": 1.0, "RPBE": 1.0}, "work_function_of_the_upper_face_eV": 3.72}, "top_of_the_path": {"height_A": 0.52, "nearest_neighbours_A": {"H": [2.05, 2.09, 2.13], "C": [2.17, 2.43]}, "guest_hirshfeld_moment_muB": 0.74, "guest_bader_charge_e": 1.38, "largest_move_of_a_sheet_atom_A": 1.18, "cell_moment_muB": {"r²SCAN+rVV10": 1.0, "HSE06+rVV10": 1.0, "rev-vdW-DF2": 1.0, "RPBE": 1.0}, "work_function_of_the_upper_face_eV": 3.81, "energy_of_bending_the_sheet_alone_eV": 2.34}, "path": {"about": "From above to below, in r²SCAN+rVV10, without the finer mesh. Energies count from the landing from above, and the images' include the smearing's entropy.", "steps": [{"minimum_eV": 0.0, "height_A": 1.77, "nearest_neighbours_A": {"C": [2.28, 2.29, 2.37, 2.37]}}, {"hop": "climbed", "top_eV": 0.97, "images_height_A": [1.77, 1.69, 0.52, -0.25, -0.75, -1.18, -1.68, -1.72, -1.77], "images_eV": [0.0, 0.07, 0.97, 0.91, 0.77, 0.48, 0.17, -0.02, 0.0], "images_cell_moment_muB": [1.0, 1.0, 1.0, 1.0, 1.0, 1.0, 1.0, 1.0, 1.0]}, {"minimum_eV": 0.0, "height_A": -1.77, "nearest_neighbours_A": {"C": [2.28, 2.29, 2.37, 2.37]}}], "crosses_this_far_from_the_axis_A": 0.7}, "structures": {"about": "Cartesian positions in Å, from r²SCAN+rVV10, of the guest and of 24 of the sheet's atoms about its way.", "cell": [[14.728, 0.0, 0.0], [-7.364, 12.755, 0.0], [0.0, 0.0, 14.0]], "empty": ["C -1.22 3.55 0.00", "C 0.00 2.89 -0.01", "C 2.47 -2.83 0.00", "C 2.51 -1.45 0.00", "C 2.51 1.45 -0.01", "C 3.69 0.72 0.00", "C 1.22 3.55 -0.01", "C 2.47 2.83 -0.01", "C 3.69 -0.72 0.00", "C -3.69 0.72 0.00", "C -2.47 -2.83 0.01", "C -1.22 -3.55 0.01", "C -3.69 -0.72 0.00", "C -2.51 -1.45 0.01", "C -2.50 1.45 0.00", "C -2.47 2.83 0.00", "C 0.00 -2.89 0.01", "C 1.22 -3.55 0.00", "H -1.57 -0.91 0.01", "H -1.57 0.91 0.00", "H 0.00 1.82 -0.01", "H 1.57 0.91 -0.01", "H 1.57 -0.91 0.00", "H 0.00 -1.82 0.01"], "landing_from_above": ["Sc -1.23 2.11 1.57", "C -1.24 3.56 -0.30", "C 0.00 2.84 -0.21", "C 2.47 -2.83 0.17", "C 2.50 -1.44 0.19", "C 2.50 1.45 0.05", "C 3.68 0.73 0.10", "C 1.24 3.55 -0.09", "C 2.47 2.84 -0.01", "C 3.68 -0.72 0.14", "C -3.70 0.70 -0.12", "C -2.47 -2.82 0.06", "C -1.22 -3.55 0.11", "C -3.70 -0.72 -0.05", "C -2.51 -1.45 -0.01", "C -2.46 1.42 -0.23", "C -2.46 2.86 -0.31", "C 0.00 -2.89 0.17", "C 1.22 -3.55 0.16", "H -1.58 -0.90 -0.01", "H -1.65 0.90 -0.74", "H 0.06 1.88 -0.72", "H 1.56 0.92 0.06", "H 1.57 -0.90 0.23", "H 0.00 -1.81 0.21"], "top_of_the_path": ["Sc -0.23 0.71 0.49", "C -1.24 3.56 -0.09", "C 0.00 2.80 -0.06", "C 2.46 -2.83 0.06", "C 2.51 -1.45 0.09", "C 2.45 1.43 0.38", "C 3.67 0.71 0.23", "C 1.23 3.55 0.12", "C 2.45 2.84 0.22", "C 3.69 -0.72 0.19", "C -3.67 0.71 -0.17", "C -2.47 -2.84 -0.17", "C -1.22 -3.56 -0.14", "C -3.69 -0.72 -0.19", "C -2.51 -1.46 -0.28", "C -2.44 1.43 -0.22", "C -2.46 2.86 -0.14", "C 0.00 -2.91 -0.14", "C 1.22 -3.56 -0.04", "H -1.60 -0.93 -0.54", "H -1.70 1.02 -0.97", "H 0.13 2.10 -0.97", "H 1.77 1.01 1.15", "H 1.60 -0.88 -0.09", "H 0.00 -1.83 -0.21"]}, "run_times": ["relaxation with r²SCAN+rVV10 in our DFT code (2 atoms): 4 s on 8 vCPUs (AMD EPYC).", "starting structures, relaxed by the learned potential PET-MAD-S 1.6 (72 atoms): 65 s on 4 vCPUs (AMD EPYC).", "r²SCAN+rVV10 relaxations in our DFT code, with searches for lower electronic states, 10 runs (72 to 73 atoms): 57 to 440 s each on 16 vCPUs (AMD EPYC).", "a search for resting places and paths, by the learned potential PET-MAD-S 1.6 (73 atoms): 578 s on 8 vCPUs (AMD EPYC).", "r²SCAN+rVV10 climbing elastic band in our DFT code, with a search for lower electronic states at its top (73 atoms): 3,163 s on 16 vCPUs (AMD EPYC).", "single points in our DFT code, with searches for lower electronic states, by r²SCAN+rVV10, rev-vdW-DF2, RPBE, 4 runs (1 to 73 atoms): 82 to 521 s each on 16 vCPUs (AMD EPYC).", "HSE06+rVV10 single point in our DFT code, started from r²SCAN+rVV10's, with searches for lower electronic states, 4 runs (1 to 73 atoms): 18 to 26 s each on one H200.", "single points in our DFT code, with searches for lower electronic states, by r²SCAN+rVV10 (72 atoms): 140 s on 16 vCPUs (AMD EPYC).", "r²SCAN+rVV10 relaxation of the solid metal in our DFT code (2 atoms): 41 s on 8 vCPUs (Intel Xeon)."]}